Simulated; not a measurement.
{"formula": "RbMg2TlBi2", "space_group": "P4mm", "property": "Bader charges", "method": {"name": "r²SCAN+rVV10, with Bader's analysis of the density", "program": "our DFT code", "known_error": "In our tests on over 100 crystals, our DFT code's and VASP's mean charges of an element differed by 0.01 e in the median, and by about 0.3 e at most, in perchlorates, where our DFT code's match a calculation with all the electrons."}, "notes": ["Sites are numbered by element in the order of the structure's list, and are given only where an element's atoms differ by 0.05 e or more.", "A Bader charge is not an oxidation state: in a salt it's usually smaller, and in an alloy it also counts how the atoms share the space.", "Our own script averages the atoms' charges, and gives any maximum of the density on a bond between two like atoms of a non-metal or metalloid to those atoms.", "The values leave out spin–orbit coupling.", "The remaining notes are on the crystal's structure and ground state.", "Without spin–orbit coupling, the gap in r²SCAN+rVV10 of a compound of Pb, Bi or Po can be far wider than the real one, as it is in PbTe and Bi₂Te₃.", "With spin–orbit coupling a gap in r²SCAN+rVV10 is usually too narrow, so it needn't be nearer the real one than the gap without."], "structure": {"cell": {"a": 4.808, "c": 8.63}, "sites": [["Rb", "1a", 0, 0, 0], ["Mg", "2c", 0.5, 0, 0.3724], ["Tl", "1b", 0.5, 0.5, 0.7039], ["Bi", "1a", 0, 0, 0.5808], ["Bi", "1b", 0.5, 0.5, 0.1739]], "relaxed_in": "r²SCAN+rVV10", "starting_structure": "a calculated one from the Open Quantum Materials Database"}, "values": {"mean_charges_e": {"Rb": 0.74, "Mg": 1.5, "Tl": 0.22, "Bi": -1.97}, "charges_of_unlike_sites_e": {"Bi1": -1.83, "Bi2": -2.11}, "mean_basin_volumes_Å3": {"Rb": 30.4, "Mg": 8.3, "Tl": 39.3, "Bi": 56.7}}, "ground_state": {"method": "r²SCAN+rVV10", "program": "our DFT code", "energy_above_hull_meV_per_atom": 12, "magnetic_order": "none"}, "notes_on_the_results": {"notes": ["The remaining notes are on the crystal's structure and ground state.", "Spin–orbit coupling takes the ground state's density of states at the Fermi level from 0.00 to 0.06 per eV per atom."]}, "run_times": {"this_property": ["Our DFT code, r²SCAN+rVV10 single point with Bader charges (6 atoms, 192 k-points): 16 s on 4 vCPUs (AMD EPYC)."]}}